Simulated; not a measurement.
{"material": "amorphous Zr₈₇Hf₁₃ oxide", "nominal_atomic_percent": {"Hf": 4.33, "O": 66.67, "Zr": 29.0}, "how_its_cells_were_made": "The learned potential PET-MAD-S 1.6 cooled 6 melts of about 100 atoms (starting temperature 3500 to 4100 K) at 76 to 260 K/ps, with its pressure corrected to DFT's, to 45% of their starting temperature, and then to 300 K in a few ps. VASP, in r²SCAN+rVV10 without spin, then relaxed each glass's atoms and volume at 0 K. Springs kept the hot anions from pairing. So fast a quench leaves more disorder than a real glass has, and the composition may really crystallise or unmix.", "cell": "Number 2 of 6. One cell's values scatter about the glass's.", "atoms_in_the_cell": {"Hf": 5, "O": 68, "Zr": 29}, "structure": {"method": "A learned potential's quench, last relaxed in r²SCAN+rVV10 by our DFT code.", "cubic_cell_side_angstrom": 10.84, "positions_angstrom": {"Hf": [[6.9, 6.27, 8.32], [8.9, 3.11, 5.29], [4.26, 3.59, 9.95], [2.07, 1.94, 0.95], [4.29, 8.5, 3.75]], "O": [[5.18, 6.73, 4.07], [9.83, 9.63, 7.2], [2.37, 0.09, 0.02], [4.42, 3.63, 6.07], [8.78, 0.74, 9.27], [7.68, 4.88, 4.66], [10.27, 9.35, 4.09], [0.2, 1.7, 10.73], [5.83, 10.55, 0.04], [6.92, 2.53, 5.48], [0.18, 2.59, 5.69], [2.27, 6.75, 0.08], [9.35, 10.78, 1.02], [9.15, 3.33, 0.0], [2.55, 7.39, 8.07], [2.25, 1.66, 6.84], [5.09, 6.7, 9.27], [8.08, 10.71, 3.33], [8.4, 6.92, 6.92], [2.85, 5.73, 2.67], [2.15, 4.03, 4.68], [1.49, 9.9, 6.59], [10.05, 5.03, 5.12], [10.83, 7.37, 5.98], [5.21, 4.51, 0.67], [4.01, 8.94, 10.14], [6.32, 3.37, 9.46], [0.74, 3.34, 1.9], [7.33, 6.78, 10.38], [7.52, 1.96, 1.35], [4.36, 1.99, 8.58], [6.47, 8.74, 8.66], [0.47, 9.08, 1.52], [4.9, 7.59, 1.59], [2.94, 2.17, 2.83], [6.56, 4.59, 7.25], [5.63, 9.89, 3.56], [2.07, 7.93, 4.2], [7.6, 5.01, 1.91], [3.26, 4.53, 8.42], [9.32, 7.15, 1.47], [3.02, 9.42, 2.3], [1.35, 5.44, 6.69], [7.45, 9.54, 6.07], [0.68, 0.89, 2.34], [9.14, 8.9, 9.72], [9.0, 1.0, 5.65], [10.83, 6.77, 8.61], [4.04, 1.96, 0.28], [5.6, 6.87, 6.71], [6.77, 0.78, 7.47], [9.66, 2.76, 3.4], [0.15, 1.06, 8.32], [0.58, 3.99, 8.49], [8.37, 7.58, 3.83], [5.88, 1.5, 3.25], [0.99, 9.15, 9.58], [9.1, 3.46, 7.29], [2.39, 3.95, 0.01], [8.73, 5.39, 8.94], [0.07, 5.54, 10.74], [4.85, 1.03, 5.57], [5.23, 4.25, 3.62], [4.05, 8.99, 5.7], [7.29, 9.01, 1.4], [4.04, 10.2, 8.02], [1.61, 0.54, 4.63], [0.16, 5.87, 2.98]], "Zr": [[2.34, 3.63, 6.76], [1.0, 2.44, 3.82], [1.25, 9.77, 3.33], [4.48, 2.51, 4.11], [8.9, 5.76, 3.2], [1.7, 5.67, 9.2], [5.95, 2.6, 7.41], [9.01, 8.37, 5.57], [10.41, 10.56, 10.08], [9.67, 1.9, 1.52], [7.2, 3.71, 0.46], [4.18, 0.26, 9.88], [9.15, 9.02, 2.25], [1.26, 6.1, 4.68], [2.3, 8.77, 0.42], [0.11, 0.62, 6.39], [9.94, 2.71, 9.04], [4.47, 8.1, 7.87], [6.61, 0.12, 1.94], [9.38, 6.89, 10.29], [6.95, 0.43, 5.04], [7.9, 10.1, 8.12], [4.77, 5.69, 2.25], [1.33, 5.23, 1.4], [0.82, 8.41, 7.66], [5.96, 8.27, 10.81], [3.31, 10.83, 6.32], [5.85, 5.23, 5.4], [9.98, 5.47, 7.18]]}}, "density": {"method": "The volume that VASP's r²SCAN+rVV10 gave after the learned potential's quench.", "known_error": "It was 4% from the measured density (root mean square) in 45 oxide glasses and dense films.", "g_per_cm3": 6.03}, "thermal_conductivity": {"method": "Calculated by the harmonic theory of Allen and Feldman, in r²SCAN+rVV10 without spin, by our plane-wave PAW DFT code. That relaxed the cell's atoms again at its volume, to 0.003 eV/Å, and found its force constants by perturbation theory, at 500 eV and Γ. They were interpolated to 4×4×4 wavevectors, with the long-ranged forces of the Born charges. A mode's diffusivity sums its couplings to the others by the heat flux, and we gave that sum's delta function a Gaussian's standard deviation of 1.1 meV, which is four spacings of the lower half of the modes. The modes have Bose–Einstein statistics, and the structure is frozen at every temperature. Anharmonicity, the long free paths of sound waves, any electrons' heat and a film's interfaces are left out.", "known_error": "It usually reads low, and it failed its check on films. For about 55 bulk oxide glasses at room temperature, it gave a median 0.8 of the measured value, and 0.65 to 1.1 for eight in ten. About a quarter of those were measured as diffusivities, which we multiplied by our own heat capacities. For 19 oxide and nitride films the median was 0.8 too, but that range was 0.5 to 1.6, and it predicted the changes between one laboratory's films no better than assuming none. In–Zn and In–Ga–Zn oxides read 0.45 to 0.75, and no oxide of Hf or Zr could be checked. Other temperatures are nearly unchecked, and the cold values can be much lower still, as Si₃N₄'s was at 100 K.", "at_300_k_w_per_m_k": 1.02, "along_x_y_and_z_at_300_k_w_per_m_k": [0.955, 0.988, 1.12], "by_temperature_w_per_m_k": {"100 K": 0.482, "150 K": 0.694, "200 K": 0.844, "250 K": 0.948, "300 K": 1.02, "400 K": 1.11, "500 K": 1.16, "600 K": 1.19}}, "dielectric_response": {"method": "Perturbation theory in r²SCAN+rVV10 by our DFT code, on a shifted 2×2×2 mesh, with the ions' part from the harmonic modes at Γ. One soft mode can dominate that part in a cell.", "known_error": "These weren't themselves checked against measurements. In 356 oxide cells both constants were a median 2% above those of a method in VASP, whose static constant erred by about 25% against measured oxides. That one was 1.6 to 1.8 times too high for five of nine films with much La or Zr, and only 0.4 to 0.6 of the four highest measured constants, those of Nb₂O₅, SrTa₂O₆, LaLuO₃ and a bismuth borate.", "electronic_dielectric_constant": 4.7, "static_dielectric_constant": 22.6, "mean_born_charges_e": {"Hf": 4.98, "O": -2.59, "Zr": 5.21}}, "notes_on_the_results": {"remarks": ["1 of the 6 melts showed Bragg peaks at first, and ended amorphous only when cooled again, faster."]}, "run_times": ["r²SCAN+rVV10 relaxation, perturbation theory with a field and Allen–Feldman sums in our DFT code (102 atoms): 628 s on 16 vCPUs (AMD EPYC)."]}